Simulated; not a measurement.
{"formula": "Cu2BeSnS4", "space_group": "I-42m", "property": "point defect", "of": {"defect": "Be vacancy"}, "method": {"name": "HSE06 supercell at one k-point, with the atoms held where r²SCAN left them after a search in PBEsol, and corrected for its size", "program": "VASP 6.6.1, with our DFT code for the band gap and the permittivities, our DFT code for the step to the valence-band top, and pydefect 0.10.1 for the correction", "known_error": "This sort of defect wasn't checked systematically, but donors' levels deeper than 0.1 eV were 0.3 eV from measured ones on average, and anion vacancies' 0.5 eV. Any check of this hybrid's levels against measurement, here or in the notes, used r²SCAN's step from the supercell's highest filled level to the valence-band top. None was repeated with the hybrid's own step, which is used here. That step is calculated in our DFT code, and is taken to be the same in VASP."}, "notes": ["Charges from +2 to −2 were calculated, in a supercell of 48 atoms whose images lie 9.9 Å apart. There, at one mean-value k-point, away from Γ, VASP relaxed 25 defect structures with PBEsol, and then, with r²SCAN, the best at each charge that the defect held. A relaxation stops, often at its first step in the second functional, once it is predicted to gain under 4 meV more in the first or 8 meV in the second, and that gain is counted. One that runs out of steps may have up to 50 meV left. The size correction (after Kumagai and Oba) uses a static permittivity of 9.6 to 10.8 by axis, from our DFT code's perturbation theory with r²SCAN. That functional gives this crystal a direct gap of only 0.34 eV, so the permittivity is a rough one, from a coarse k-mesh that avoids the points of high symmetry.", "At a charge of 0 or above, the vacancy's holes can bond the anions around it in many ways. So further starting structures brought those anions together, or moved one towards the empty site. The most promising new structures, if any, were also relaxed in r²SCAN, and count where it finds them clearly lower. A still lower one isn't ruled out.", "The remaining notes are on the crystal's structure and ground state.", "r²SCAN puts Cu's and Ag's filled d levels too high, so such a compound's gap is typically 0.6 to 1.1 eV too narrow, and can close."], "caution": "Some of these results are doubtful; see the notes after them.", "values": {"host_band_gap_eV": 1.16, "stable_charges": [0, -1, -2], "further_charges_may_be_stable": true, "transition_levels": [{"charges": "0/-1", "above_valence_band_eV": null, "below_conduction_band_eV": null}, {"charges": "-1/-2", "above_valence_band_eV": null, "below_conduction_band_eV": null}]}, "structure": {"cell": {"a": 5.23, "c": 10.712}, "sites": [["Cu", "4d", 0, 0.5, 0.25], ["Be", "2a", 0, 0, 0], ["Sn", "2b", 0, 0, 0.5], ["S", "8i", 0.2243, 0.2243, 0.1255]], "relaxed_in": "r²SCAN", "starting_structure": "a calculated one, made by putting other elements into a structure from the Materials Project or the Crystallography Open Database and relaxing it with the learned potential PET-OMat"}, "ground_state": {"method": "r²SCAN", "program": "our DFT code", "energy_above_hull_meV_per_atom": 26, "magnetic_order": "none"}, "notes_on_the_results": {"notes": ["VASP then ran HSE06 on three of the defect's structures and on the perfect cell, with the atoms held. Those are the states that were stable in r²SCAN or might become so, and the hybrid hasn't tested any other charge. The valence-band top is the perfect cell's highest level, moved by HSE06's own step from its k-point to the true top, and the gap of 1.2 eV is HSE06's by our DFT code. These values leave out spin–orbit coupling, which hardly changes the ground state's gap. The step from the perfect cell's highest filled level to the valence-band top is 0.36 eV, by two HSE06 runs in our DFT code on r²SCAN's structures: the perfect supercell at its one k-point, and the crystal's own cell on a k-mesh. Having only one k-point shifts that level, usually downwards through the exact exchange, and counting the step from it cancels that error.", "A hybrid can put a charge's structures and spins in another order than r²SCAN does, and tends to favour bonds between anions. So any other one that r²SCAN had relaxed was to be repeated too, if by r²SCAN's differences of energy it would come within 0.2 eV of being stable in HSE06, within 0.5 eV at a charge that HSE06 hadn't yet run, or within 0.8 eV where it has more such bonds than r²SCAN's choice. None came so near.", "As the Fermi level rises through the gap, the defect's charge goes from 0 to −1, then −2. (0/−1) isn't settled: at a charge of 0, a further hole may well be held like the one before it, but this method can't show by how much. It isn't known whether the defect can turn positive.", "At a charge of −2, its 4 nearest S (at first 2.13 Å away) move about 0.05 Å outwards. At a charge of −1, with one unpaired electron, its 4 nearest S (at first 2.13 Å away) move about 0.05 Å outwards.", "These further numbers aren't settled. By HSE06's own states, at 0, −1 and −2, (0/−1) lies 0.04 eV inside the valence band. The energy of so spread a hole depends on the cell. At its one k-point, the perfect crystal's highest filled level lies 0.36 eV below the valence-band top, and the hole gains up to 0.15 eV by exchange with itself.", "The study in r²SCAN has these doubts, which the hybrid hasn't tested. With the Fermi level at the conduction-band bottom, Cu on Be's site and a distant vacancy of Cu together cost 0.6 eV less, so there this vacancy may turn into such a pair.", "Separate calculations, on this crystal or similar ones, suggest that, at a charge of +2, +1, 0 or −1, the vacancy may have a lower structure than this search found, in which an atom of another element has left its own site for the empty one. So the values that this is estimated to change most aren't given, and others may be off by some tenths of an eV. The other values and notes are for the structures that were found, which may persist behind a barrier that wasn't calculated."]}, "run_times": {"this_property": ["Our DFT code, HSE06 single point with band energies (8 atoms, 5×5×5 k-mesh, bands at 1 k-point): 39 s on 16 vCPUs (AMD EPYC).", "Our DFT code, r²SCAN single point with band energies (8 atoms, 147 k-points, bands at 4 k-points): 9 s on 4 vCPUs (AMD EPYC).", "Our DFT code, r²SCAN DFPT permittivity and Born charges with their ground state (8 atoms, 75 k-points): 4.8 min on 4 vCPUs (AMD EPYC).", "Our DFT code, r²SCAN DFPT Γ-point phonons with their ground state (8 atoms, 75 k-points): 15 min on 4 vCPUs (AMD EPYC).", "pydefect, finite-size charge corrections, 23 runs: 2 s each on 4 vCPUs, summing to 46 s.", "Our DFT code, HSE06 single point of the perfect supercell for the step to the valence-band top (48 atoms, 1 k-point): 7 s on 16 vCPUs (Intel Xeon).", "Our DFT code, HSE06 single point with band edges for the step to the valence-band top (8 atoms, 180 k-points): 10 s on 16 vCPUs (Intel Xeon).", "Its runs, timed or not, include those on the perfect crystal, and the semilocal search for the defect's structures."]}}